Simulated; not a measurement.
{"reaction": "MoF6 + H2O → MoF5(OH) + HF", "what": "Exchange of F in molybdenum hexafluoride with H2O, in the gas", "ligands": {"OH": "hydroxo"}, "about": "Each species is calculated as one uncharged molecule in vacuum, in its lowest form found, whatever its form in a real solid, liquid or vapour. Molecules are chosen to fill series, and some have never been made.", "series": ["Exchange of F in MF6 with H2O, in the gas", "Exchange of X in MoX6 with H2O, in the gas", "Exchange of F in MoF6 with a co-reactant, in the gas"], "method": {"program": "The DFT code, in Gaussian basis sets, with all electrons and scalar relativity (X2C).", "structures": "Shapes, conformers and spins were searched with the learned potential OrbMol-v2. The lowest few of each spin were then relaxed in PBE0-D3(BJ), which also gave the harmonic vibrations. That used x2c-TZVPPall on C and H, and the energies' basis on other atoms.", "energies": "Single points on those structures, each with a search for lower electronic states, in x2c-TZVPPall (quadruple zeta from K on) with added diffuse functions, and with no counterpoise correction. Open shells are unrestricted, and so is a singlet where that lowers it. Each species has the spin that is lowest in ωB97M-V, which is the main method. ωB97M(2) is a double hybrid.", "CCSD(T)": "On restricted Hartree–Fock orbitals, in x2c-TZVPPall, plus MP2's change on going to x2c-QZVPPall with added diffuse functions. Hf to Hg instead have cc-pwCVTZ-PP and cc-pwCVQZ-PP, with core potentials. The valence is correlated, with any shells just under it, and the rest is frozen. It isn't extrapolated to a complete basis.", "thermal_terms": "An ideal gas at 1 bar, of rigid rotors with PBE0-D3(BJ)'s unscaled harmonic vibrations. The entropy of modes under about 100 cm⁻¹ is damped by Grimme's formula. Only one conformer counts, so entropies and free energies of floppy molecules are rough. All the methods share these terms, and the spin–orbit shift.", "charges_and_bond_orders": "Intrinsic charges and spin populations come from the DFT code's own form of intrinsic atomic orbitals, and bond orders are Wiberg–Mayer indices in similar orbitals.", "spin_orbit_coupling": "Its shift is that of self-consistent two-component PBE0, in a triple-zeta basis with spin–orbit core potentials on heavy atoms. A light degenerate radical has its first-order lowering instead, and a free F, Cl or Br atom has its hydride's shift plus that lowering (an atom's from the DFT code's built-in PBE atom)."}, "check_against_measurements": "This reaction counts as unchecked, as the check had too few cases like it. On 30 measured exchange enthalpies (nearly all the mean, per ligand, of replacing all of a centre's halides, methyls or hydrides with HF or water), ωB97M-V is off by a mean of 5 kJ/mol (11%), and passes the marks that were set beforehand.", "check_of_the_search": "Of 139 random reactions that were searched again, with 2.5 times the effort and other random starts, 0 of 263 species and 2 of 32 saddles came out over 4 kJ/mol lower. The largest fall in a barrier was 41 kJ/mol (13%). The reaction enthalpies moved by a mean of 0.1 kJ/mol (0.04%). That leaves out 1 whose repeat hadn't ended.", "products_less_reactants": {"enthalpy_at_298_K_kJ_per_mol": {"ωB97M-V": 14.0, "PBE0-D3(BJ)": 10.8, "r²SCAN-D4": 17.1, "ωB97M(2)": 13.8, "CCSD(T)": 5.4}, "agreement": "The 5 values agree on its sign. They span 12 kJ/mol, or 84% of ωB97M-V's.", "its_parts_kJ_per_mol": {"ωB97M-V electronic energy": 17.1, "spin–orbit shift": 0.0, "PBE0-D3(BJ) zero-point energy": -3.3, "heating to 298 K": 0.2}, "PBE0-D3(BJ)_entropy_at_298_K_J_per_mol_K": 19, "ωB97M-V_Gibbs_energy_at_1_bar_kJ_per_mol": {"298 K": 8, "500 K": 4, "700 K": 0}, "D3(BJ)_dispersion's_part_of_PBE0's_value_kJ_per_mol": -1.9}, "barrier": {"path": "One step, in the reactant's spin, in which one molecule of the co-reactant binds to the centre, and passes a hydrogen to the leaving ligand's donor atom. No other mechanism was searched, and one may be faster. Any complex of the two reactants isn't calculated here. Where a Lewis acid meets a base such as NH3 or H2O, the barrier from their complex can be higher by 100 kJ/mol or more.", "search": "It's the lowest found in 16 tries with the learned potential OrbMol-v2, refined in PBE0-D3(BJ). It was followed downhill to both sides in PBE0-D3(BJ) too.", "check_against_measurements": "This kind of step is unchecked, as the check had no such case. A check on 9 measured activation energies (of β-hydride elimination from alkyls of B, Al and Ga, and of the decay of SiH4, Si2H6 and GeH4) missed its marks, as only 5 gave a saddle in PBE0. With ωB97M-V added for such saddles, 9 of the same cases give one, and ωB97M-V is off by a mean of 10 kJ/mol (6.3%), and most on Si2H6, whose saddle lies under its products. Its changes between like molecules are 83% off, and too few are clear for a verdict.", "from_the_separate_reactants_to_the_saddle_without_tunnelling": {"enthalpy_at_298_K_kJ_per_mol": {"ωB97M-V": 60.5, "PBE0-D3(BJ)": 59.2, "r²SCAN-D4": 48.1, "ωB97M(2)": 67.7, "CCSD(T)": 62.5}, "agreement": "The 5 values agree on its sign. They span 20 kJ/mol, or 32% of ωB97M-V's.", "its_parts_kJ_per_mol": {"ωB97M-V electronic energy": 64.1, "spin–orbit shift": -0.1, "PBE0-D3(BJ) zero-point energy": 4.6, "heating to 298 K": -8.1}, "PBE0-D3(BJ)_entropy_at_298_K_J_per_mol_K": -147, "ωB97M-V_Gibbs_energy_at_1_bar_kJ_per_mol": {"298 K": 104, "500 K": 134, "700 K": 164}, "D3(BJ)_dispersion's_part_of_PBE0's_value_kJ_per_mol": -5.5}, "saddle_in_PBE0-D3(BJ)": {"imaginary_wavenumber_cm⁻¹": 440, "breaking": [{"bond": "O–H", "length_Å": 1.281, "order": 0.35}, {"bond": "Mo–F", "length_Å": 2.213, "order": 0.28}], "forming": [{"bond": "F–H", "length_Å": 1.073, "order": 0.43}, {"bond": "Mo–O", "length_Å": 2.039, "order": 0.61}], "moving_hydrogen's_intrinsic_charge_e": 0.44, "centre's_intrinsic_charge_e": 2.31, "atoms_Å": "Mo 0.000 0.000 0.000; F -0.454 -1.341 -1.128; F 1.947 -0.763 -0.725; F 1.197 1.174 0.734; F -1.579 -0.362 0.838; F 0.611 -1.086 1.323; F -0.961 1.550 -0.250; O 0.688 0.697 -1.789; H 1.680 -0.055 -1.486; H 0.798 1.653 -1.770"}}, "rates": {"method": "Transition-state theory for this one path, with no tunnelling or recrossing, for a free precursor molecule in 100 Pa of the co-reactant. It's capped where the step or its reverse would outrun the collisions of hard spheres 5 Å across. Where the two bind by over about 90 kJ/mol, most of the precursor can be held as their complex, and reacts more slowly than this. It's the forward rate alone, in the high-pressure limit, so a small molecule at a reactor's pressure can be far slower, and a surface far faster. The rates aren't checked against measurements, and an error of 10 kJ/mol changes one 8-fold at 300 °C. The methods share their entropies, whose error can be tenfold too, and isn't in the spread.", "200 °C": {"log10_of_the_rate_per_s": {"ωB97M-V": -4.4, "PBE0-D3(BJ)": -4.2, "r²SCAN-D4": -3.0, "ωB97M(2)": -5.2, "CCSD(T)": -4.6}, "spread_across_methods_in_powers_of_ten": 2.2, "in_ωB97M-V": {"set_by": "the saddle", "ΔH_kJ_per_mol": 60, "log10_of_the_prefactor_of_exp(−ΔH/RT)_per_s": 2.2}}, "300 °C": {"log10_of_the_rate_per_s": {"ωB97M-V": -3.1, "PBE0-D3(BJ)": -3.0, "r²SCAN-D4": -2.0, "ωB97M(2)": -3.8, "CCSD(T)": -3.3}, "spread_across_methods_in_powers_of_ten": 1.8, "in_ωB97M-V": {"set_by": "the saddle", "ΔH_kJ_per_mol": 60, "log10_of_the_prefactor_of_exp(−ΔH/RT)_per_s": 2.3}}, "400 °C": {"log10_of_the_rate_per_s": {"ωB97M-V": -2.2, "PBE0-D3(BJ)": -2.1, "r²SCAN-D4": -1.3, "ωB97M(2)": -2.8, "CCSD(T)": -2.4}, "spread_across_methods_in_powers_of_ten": 1.5, "in_ωB97M-V": {"set_by": "the saddle", "ΔH_kJ_per_mol": 60, "log10_of_the_prefactor_of_exp(−ΔH/RT)_per_s": 2.4}}}, "species": [{"species": "MoF6", "name": "molybdenum hexafluoride", "formula": "F6Mo", "spin": "singlet", "starts_relaxed": {"by the learned potential": 16, "by DFT, until clearly higher": 3}, "in_PBE0-D3(BJ)": {"bonds_to_the_centre": [{"ligand": "F", "count": 6, "distances_Å": {"Mo–F": 1.817}, "bond_order": 0.83, "relaxed_force_constant_N_per_m": 484, "ligand's_intrinsic_charge_e": -0.39}], "angles_degrees": {"F–Mo–F": [90, 180]}, "centre's_charge_e": {"intrinsic": 2.35, "Bader": 3.31}, "dipole_moment_D": 0.0, "highest_filled_level_eV": -12.72, "orbital_gap_eV": 7.16, "zero_point_energy_kJ_per_mol": 38.1, "entropy_at_298_K_J_per_mol_K": 349, "strongest_harmonic_infrared_bands_[cm⁻¹,km/mol]": [[258, 94], [747, 1044]], "atoms_Å": "Mo 0.000 0.000 0.000; F -1.235 -1.276 -0.384; F 1.203 -0.845 -1.068; F 1.235 1.276 0.383; F -1.204 0.845 1.067; F 0.571 -0.980 1.419; F -0.572 0.979 -1.420"}}, {"species": "H2O", "name": "water", "formula": "H2O", "smiles": "O", "spin": "singlet"}, {"species": "MoF5(OH)", "name": "pentafluoro(hydroxo)molybdenum", "formula": "HF5MoO", "spin": "singlet", "starts_relaxed": {"by the learned potential": 24, "by DFT, until clearly higher": 3}, "in_PBE0-D3(BJ)": {"bonds_to_the_centre": [{"ligand": "F", "count": 4, "distances_Å": {"Mo–F": 1.828}, "bond_order": 0.79, "relaxed_force_constant_N_per_m": 445, "ligand's_intrinsic_charge_e": -0.42}, {"ligand": "F", "count": 1, "distances_Å": {"Mo–F": 1.843}, "bond_order": 0.77, "relaxed_force_constant_N_per_m": 393, "ligand's_intrinsic_charge_e": -0.44}, {"ligand": "OH", "count": 1, "distances_Å": {"Mo–O": 1.825}, "bond_order": 1.09, "relaxed_force_constant_N_per_m": 409, "ligand's_intrinsic_charge_e": -0.2}], "angles_degrees": {"F–Mo–F": [85, 87, 88, 92, 97, 172, 179], "F–Mo–O": [85, 93, 94, 170]}, "centre's_charge_e": {"intrinsic": 2.28, "Bader": 3.25}, "dipole_moment_D": 3.02, "highest_filled_level_eV": -11.43, "orbital_gap_eV": 6.45, "zero_point_energy_kJ_per_mol": 66.7, "entropy_at_298_K_J_per_mol_K": 383, "strongest_harmonic_infrared_bands_[cm⁻¹,km/mol]": [[540, 128], [731, 737], [743, 145], [793, 135], [3886, 349]], "atoms_Å": "Mo 0.000 0.000 0.000; F -0.753 0.007 -1.666; F 1.025 -1.482 -0.390; F 1.383 0.946 -0.728; F -1.045 1.437 0.401; F 0.821 0.233 1.617; O -1.202 -1.204 0.660; H -1.212 -2.162 0.728"}}, {"species": "HF", "name": "hydrogen fluoride", "formula": "HF", "smiles": "F", "spin": "singlet"}], "run_times": ["search over shapes, conformers and spins, with the learned potential OrbMol-v2, 4 runs (2 to 8 atoms): 10 to 55 s each on 4 vCPUs (AMD EPYC).", "PBE0-D3(BJ) relaxations and vibrations, in the DFT code, 4 runs (2 to 8 atoms): 4 to 421 s each on 4 vCPUs (AMD EPYC).", "single points in four functionals, with PBE0's charges and bond orders, in the DFT code, 5 runs (2 to 10 atoms): 9 to 81 s each on 4 vCPUs (AMD EPYC).", "PBE0 single points without and with spin–orbit coupling, in the DFT code, 5 runs (2 to 10 atoms): 3 to 9 s each on 4 vCPUs (AMD EPYC).", "CCSD(T) in a triple-zeta basis, and MP2 in a quadruple-zeta one, in the DFT code, 3 runs (7 to 10 atoms): 42 to 107 s each on 16 vCPUs (AMD EPYC).", "CCSD(T) in a triple-zeta basis, and MP2 in a quadruple-zeta one, in the DFT code, 2 runs (2 to 3 atoms): 3 s each on 4 vCPUs (AMD EPYC).", "search for the saddle point, with the learned potential OrbMol-v2 (10 atoms): 80 s on 4 vCPUs (AMD EPYC).", "PBE0-D3(BJ) saddle search and vibrations, in the DFT code (10 atoms): 549 s on 4 vCPUs (AMD EPYC)."]}